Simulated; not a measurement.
{"formula": "La2SiO4Se", "space_group": "Pbcm", "property": "point defect", "of": {"defect": "Se on O's site", "site": ["O", "8e", 0.4529, 0.2313, 0.6154]}, "method": {"name": "HSE06 supercell at one k-point, with the atoms held where r²SCAN left them after a search in PBEsol, and corrected for its size", "program": "VASP 6.6.1, with our DFT code for the band gap and the permittivities, and pydefect 0.10.1 for the correction", "known_error": "This sort of defect wasn't checked systematically, but donors' levels deeper than 0.1 eV were 0.3 eV from measured ones on average, and anion vacancies' 0.5 eV; it binds localised holes less deeply than our study in r²SCAN, by up to 2 eV in the widest gaps."}, "notes": ["VASP then ran HSE06 on six of the defect's structures and on the perfect cell, with the atoms held. Those are the states that were stable in r²SCAN or might become so, and the hybrid hasn't tested any other charge. The valence-band top is the perfect cell's highest level, moved by r²SCAN's step from its k-point to the true top, and the gap of 3.8 eV is HSE06's by our DFT code.", "An electron that might trap itself beside it wasn't sought.", "The remaining notes are on the crystal's structure and ground state.", "The gap in r²SCAN is typically 20 to 30% too narrow, by our tests."], "caution": "Some of these results are doubtful; see the notes after them.", "values": {"stable_charges": null, "transition_levels": null}, "structure": {"cell": {"a": 6.303, "b": 7.346, "c": 11.221}, "sites": [["La", "4c", 0.1067, 0.25, 0], ["La", "4d", 0.3754, 0.5381, 0.25], ["Si", "4c", 0.6114, 0.25, 0], ["O", "8e", 0.2341, 0.5789, 0.0325], ["O", "8e", 0.4529, 0.2313, 0.6154], ["Se", "4d", 0.0803, 0.8989, 0.25]], "relaxed_in": "r²SCAN", "starting_structure": "a calculated one from the Materials Project"}, "ground_state": {"method": "r²SCAN", "program": "our DFT code", "energy_above_hull_meV_per_atom": 0, "magnetic_order": "none"}, "notes_on_the_results": {"notes": ["Charges from +2 to −2 were calculated, in a supercell of 64 atoms whose images lie 9.7 Å apart. There, at one mean-value k-point, away from Γ, VASP relaxed 17 defect structures with PBEsol, and then, with r²SCAN, the best at each charge that the defect held. A relaxation stops, often at its first step in the second functional, once it is predicted to gain under 4 meV more in the first or 8 meV in the second, and that gain is counted. One that runs out of steps may have up to 50 meV left. The size correction (after Kumagai and Oba) uses a static permittivity of 16 to 32 by axis. Of two sites it is on the one that is lowest at a charge of 0, by 0.05 eV in PBEsol. Its other charges were started only there, and on another site its levels may differ.", "Its levels in HSE06 aren't settled, since the study in r²SCAN, with self-interaction taken out, traps a hole on it, and the hybrid binds it less than that study does, and by under 0.6 eV if at all, on a structure from that study.", "Counting from the valence-band top, the study from r²SCAN's energies, in the same gap, has (+2/+1) unsettled at 0.19 eV; (+1/0) at 0.67 eV; (0/−1) at 3.57 eV; (−1/−2) at 3.63 eV. That study's energy at a charge of +1 isn't plain r²SCAN's, whose self-interaction tends to spread a carrier. The trapped hole's energy is taken from its orbital, as calculated in the same structure without that carrier. Not all of that study's levels are settled.", "These further numbers aren't settled. By HSE06's own states, at +2, +1, 0, −1 and −2, the metastable (+1/0) lies 0.36 eV above the valence-band top, (+2/0) lies 0.54 eV above the valence-band top and (0/−1) lies 0.53 eV below the conduction-band bottom."]}, "run_times": {"this_property": ["Our DFT code, r²SCAN single point (32 atoms, 16 k-points): 63 s on 4 vCPUs (AMD EPYC 7R43).", "Our DFT code, HSE06 single point (32 atoms, 16 k-points): 3.7 min on 16 vCPUs (Intel Xeon).", "Our DFT code, r²SCAN single point with band energies (32 atoms, 54 k-points, bands at 4 k-points): 17 s on 16 vCPUs (Intel Xeon).", "Our DFT code, r²SCAN DFPT Γ-point phonons, permittivity and Born charges with their ground state (32 atoms, 36 k-points, further k-points of its own for the field's response): 3.6 min on 16 vCPUs (AMD EPYC).", "pydefect, finite-size charge corrections, 28 runs: 2 to 5 s each on 4 vCPUs (AMD EPYC), summing to 78 s.", "Its runs, timed or not, include those on the perfect crystal, and the semilocal search for the defect's structures."]}}